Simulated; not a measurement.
{"formula": "Ba2PuHfO6", "space_group": "R-3", "property": "refractive index and optical absorption", "method": {"name": "r²SCAN by independent particles, moved to HSE06's gap, without excitons, local fields, phonons or spin–orbit coupling", "program": "dft", "known_error": "We have no test on magnets, and in our tests on 54 other crystals with direct gaps over 1.2 eV, it missed the refractive index measured below the gap by 3% on average."}, "notes": ["Spin–orbit coupling, which is left out, splits a partly filled f shell, and may change the gap and this spectrum markedly.", "The onsets share the error of HSE06's gap. We have no test on such magnets, and in our tests on four magnetic dioxides of actinides HSE06 missed the measured gap by 0.3 eV on average.", "The remaining notes are on the crystal's structure and ground state.", "A partly filled 5f shell has several states in r²SCAN, and a calculation can end in one that is up to 0.1 eV per atom above the lowest, with another gap and another ranking of the magnetic orders.", "r²SCAN puts the filled 5f levels of plutonium too high and the empty ones too low, so the real gap may be much wider than r²SCAN's, as it was by 1.5 to 2 eV in our tests of three dioxides.", "r²SCAN can choose the wrong magnetic order, or give one to a crystal that really has none."], "caution": "Some of these results are doubtful; see the notes after them.", "values": {"refractive_index_at_long_wavelengths": 1.97, "electronic_permittivity": 3.9, "refractive_index_at_589_nm": 2.01, "refractive_index_at_589_nm_by_polarisation": {"across c": 2.01, "along c": 1.99}, "birefringence_at_long_wavelengths": 0.023, "birefringence_at_589_nm": 0.026, "abbe_number": 44, "onset_of_direct_absorption_at_1_per_μm_eV": 4.02, "onset_above_band_gap_eV": 0.27, "onset_of_direct_absorption_at_10_per_μm_eV": 5.9, "direct_absorption_at_589_nm_per_μm": 0, "efficiency_of_an_ideal_solar_cell_0.5_μm_thick_by_direct_absorption_percent": 0.0}, "structure": {"cell": {"a": 6.062, "c": 14.739}, "sites": [["Ba", "6c", 0, 0, 0.2507], ["Pu", "3a", 0, 0, 0], ["Hf", "3b", 0, 0, 0.5], ["O", "18f", 0.0109, 0.4638, 0.248]], "relaxed_in": "r²SCAN", "starting_structure": "a calculated one from the Open Quantum Materials Database"}, "ground_state": {"method": "r²SCAN", "program": "dft", "energy_above_hull_meV_per_atom": 23, "magnetic_order": "antiferromagnetic"}, "notes_on_the_results": {"notes": ["Every transition is moved up by 2.52 eV, which makes the least direct gap 3.78 eV, as in HSE06. The band gap in HSE06 is 3.76 eV, and without phonons nothing is absorbed between the two.", "The transition across r²SCAN's least direct gap is forbidden or nearly so: its Kane energy 2|p|²/m is under 0.01 eV. No transition at that point up to 3.0 eV higher has a mean Kane energy of 1 eV.", "Some polarisation reaches 1 per μm at 4.02 eV, but from 4.59 to 5.42 eV none does, and only at 5.66 eV do they all. By axis, it is first reached at 4.02 eV across c and 5.66 eV along c. In between, the strongest absorption falls back to 0.00 per μm, at 4.75 eV.", "Up to 11 eV, the mean ε₂, smoothed by 0.1 eV, has peaks of 0.31 at 4.2 eV, 2.8 at 7.6 eV and 6.5 at 10.0 eV.", "The shift exceeds the gap that it corrects, so the strength of the absorption near the edge is uncertain. Where that absorption is strong, the index is uncertain too, even at long wavelengths. In a magnet one shift for all transitions is crude, and those within an ion's own shell, which colour many such crystals, are missing. With Pu, spin–orbit coupling could lower the edge by anything from almost nothing to about 1.2 eV, and no value from this spectrum is corrected for that. If p, d or f levels of Pu form a band edge, spin–orbit coupling mixes them, which can brighten a weak or forbidden transition, though not one that parity forbids, and can shrink the spread between polarisations. r²SCAN misplaces the f levels of Pu, so the transitions from or to them are unreliable.", "A weaker band lies below the main absorption, and the onset at 1 per μm may be either's.", "The remaining notes are on the crystal's structure and ground state.", "The ground state's moments on plutonium are the spins alone, without the orbital moments that spin–orbit coupling brings. The real moments on plutonium, and their order, may be quite different, or they may vanish."]}, "run_times": {"this_property": ["HSE06 single point with band energies, 2 runs (20 atoms, 25 k-points, bands at 4 k-points, spin-polarised): 3.8 to 5.2 min each on 16 vCPUs.", "PBEsol+U single point, 2 runs (20 atoms, 16 k-points, spin-polarised): 7 to 9 s each on 4 vCPUs (AMD EPYC).", "PBEsol+U search for the lowest filling of the orbitals (20 atoms, 16 k-points, spin-polarised, light settings): 66 s on 4 vCPUs (AMD EPYC).", "r²SCAN single point with independent-particle optics, 2 runs (20 atoms, 108 k-points, spin-polarised): 51 s (1 k-point for the optics, 81 empty bands) and 31 min (119 empty bands, k·p interpolation between the k-points) on 16 vCPUs (Intel Xeon).", "Together these used 11 vCPU-hours."]}}